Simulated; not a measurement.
{"formula": "Ti3Pt2Zn2", "space_group": "Cmmm", "property": "plasma frequency and Fermi velocity", "method": {"name": "r²SCAN", "program": "The DFT code and BoltzTraP2 26.3.1", "known_error": "In our tests on 28 metals, its plasma frequencies missed the measured ones by 13% in the median and were mostly too high, most of all in the magnets Fe and FeSn, at 1.7 and 2.6 times the measured."}, "notes": ["BoltzTraP2 interpolated the bands from 5497 irreducible k-points. The sums over the Fermi surface are at 300 K, without spin–orbit coupling. The plasma frequency is Drude's, unscreened. All electrons are taken to have one mean free path λ, which isn't calculated. Correlations that make electrons heavier are left out.", "These are the figures of the magnetic order that is given, and can change much with that order.", "The remaining notes are on the crystal's structure and ground state.", "r²SCAN can give a metal moments that are too large, or that the real one lacks, and can choose the wrong order."], "structure": {"cell": {"a": 4.047, "b": 18.523, "c": 2.819}, "sites": [["Ti", "2a", 0, 0, 0], ["Ti", "4i", 0, 0.1473, 0], ["Pt", "4j", 0, 0.4241, 0.5], ["Zn", "4j", 0, 0.2841, 0.5]], "relaxed_in": "r²SCAN", "starting_structure": "a calculated one from the Alexandria database"}, "values": {"plasma_frequency_eV": 3.38, "rms_fermi_velocity_1e5_m_per_s": 3.71, "resistivity_times_mean_free_path_1e-16_ohm_m2": 17.4, "lowest_plasma_frequency_eV": 2.13, "highest_plasma_frequency_eV": 4.13, "resistivity_times_mean_free_path_along_best_axis_1e-16_ohm_m2": 11.8, "resistivity_times_mean_free_path_along_worst_axis_1e-16_ohm_m2": 43.5}, "ground_state": {"method": "r²SCAN", "program": "dft", "energy_above_hull_meV_per_atom": 64, "magnetic_order": "antiferromagnetic"}, "notes_on_the_results": {"notes": ["The plasma frequency is 4.13 eV along a, 3.55 along c and 2.13 along b, with a root mean square of 3.38. On their own k-mesh, these sums have 0.48 states per eV and atom at the Fermi level.", "The resistivity times λ is 11.8 × 10⁻¹⁶ Ω m² along a, 15.5 along c and 43.5 along b, with a harmonic mean of 17.4."]}, "run_times": {"this_property": ["r²SCAN single point with band energies, 22 runs (14 atoms, 440 k-points, spin-polarised): from 29 s (bands at 96 k-points) to 71 s (bands at 320 k-points) on 16 vCPUs (AMD EPYC), summing to 20 min.", "BoltzTraP2, band interpolation and Boltzmann transport, 4 runs (14 atoms, 18 bands): from 4 s (96 irreducible k-points) to 27 s (1,944 irreducible k-points) on 4 vCPUs (AMD EPYC), summing to 42 s.", "BoltzTraP2, band interpolation and Boltzmann transport (14 atoms, 18 bands, 5,497 irreducible k-points): 77 s on 32 vCPUs (Intel Xeon).", "Together these used 5.9 vCPU-hours."]}}